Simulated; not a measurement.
{"formula": "C19H10O3", "space_group": "P-1", "property": "Bader charges", "method": {"name": "r²SCAN+rVV10, with Bader's analysis of the density", "program": "our DFT code", "known_error": "In our tests on over 100 crystals, our DFT code's and VASP's mean charges of an element differed by 0.01 e in the median, and by about 0.3 e at most, in perchlorates, where our DFT code's match a calculation with all the electrons."}, "notes": ["Sites are numbered by element in the order of the structure's list, and are given only where an element's atoms differ by 0.05 e or more.", "A Bader charge is not an oxidation state: in a salt it's usually smaller, and in an alloy it also counts how the atoms share the space.", "Our own script averages the atoms' charges, and gives any maximum of the density on a bond between two like atoms of a non-metal or metalloid to those atoms."], "caution": "The crystal's structure or ground state is in some doubt; see the notes after the results.", "structure": {"cell": {"a": 6.684, "b": 8.496, "c": 11.21, "alpha": 106.51, "beta": 91.68, "gamma": 100.21}, "sites": [["C", "2i", 0.1039, 0.4626, 0.3333], ["C", "2i", 0.1248, 0.5067, 0.2266], ["C", "2i", 0.1753, 0.6855, 0.2639], ["C", "2i", 0.1842, 0.7352, 0.3932], ["C", "2i", 0.1964, 0.7689, 0.0683], ["C", "2i", 0.2088, 0.8084, 0.1994], ["C", "2i", 0.2289, 0.8928, 0.0102], ["C", "2i", 0.2287, 0.9031, 0.4693], ["C", "2i", 0.2415, 0.9536, 0.6055], ["C", "2i", 0.2549, 0.9798, 0.2718], ["C", "2i", 0.2622, 0.0221, 0.4047], ["C", "2i", 0.2793, 0.0616, 0.0824], ["C", "2i", 0.2847, 0.1347, 0.6637], ["C", "2i", 0.293, 0.1043, 0.2104], ["C", "2i", 0.2973, 0.2014, 0.7935], ["C", "2i", 0.3125, 0.245, 0.5911], ["C", "2i", 0.3357, 0.3721, 0.8484], ["C", "2i", 0.3497, 0.4178, 0.645], ["C", "2i", 0.3608, 0.48, 0.7737], ["H", "2i", 0.0544, 0.345, 0.3522], ["H", "2i", 0.1036, 0.421, 0.1334], ["H", "2i", 0.1607, 0.6382, 0.0135], ["H", "2i", 0.2173, 0.8609, 0.9089], ["H", "2i", 0.2749, 0.1132, 0.8473], ["H", "2i", 0.309, 0.1594, 0.0372], ["H", "2i", 0.3334, 0.2342, 0.2655], ["H", "2i", 0.3448, 0.4228, 0.9493], ["H", "2i", 0.3646, 0.5003, 0.5863], ["H", "2i", 0.3868, 0.6144, 0.8162], ["O", "2i", 0.1409, 0.6002, 0.4362], ["O", "2i", 0.2185, 0.8533, 0.667], ["O", "2i", 0.3034, 0.1888, 0.4643]], "relaxed_in": "r²SCAN+rVV10", "starting_structure": "a measured one from the Crystallography Open Database"}, "values": {"mean_charges_e": {"C": 0.15, "H": 0.08, "O": -1.18}, "charges_of_unlike_sites_e": {"C1": 0.4, "C2": 0.0, "C3": 0.02, "C4": 0.49, "C5": -0.04, "C6": 0.02, "C7": -0.04, "C8": 0.01, "C9": 1.03, "C10": 0.02, "C11": 0.5, "C12": -0.02, "C13": -0.01, "C14": -0.02, "C15": -0.01, "C16": 0.46, "C17": -0.02, "C18": 0.02, "C19": -0.02, "H1": 0.17, "H2": 0.07, "H3": 0.03, "H4": 0.08, "H5": 0.08, "H6": 0.04, "H7": 0.08, "H8": 0.03, "H9": 0.1, "H10": 0.06}, "mean_basin_volumes_Å3": {"C": 9.9, "H": 6.5, "O": 15.3}}, "ground_state": {"method": "r²SCAN+rVV10", "program": "our DFT code", "energy_above_hull_meV_per_atom": 233, "magnetic_order": "none"}, "notes_on_the_results": {"notes": ["The remaining notes are on the crystal's structure and ground state.", "Its volume ends 6% smaller than in the measured structure from which it began. The calculation leaves out thermal and zero-point expansion.", "In our tests on crystals of molecules, so narrow a gap in r²SCAN+rVV10 was typically 25 to 40% narrower than HSE06's, which may itself be too narrow."]}, "run_times": {"this_property": ["Our DFT code, r²SCAN+rVV10 single point with Bader charges (64 atoms, 72 k-points): 37 s on 16 vCPUs (AMD EPYC)."]}}